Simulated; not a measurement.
{"formula": "V2RhPt8", "space_group": "C2/m", "property": "orbital make-up of the electronic states", "method": {"name": "r²SCAN, with Löwdin's projections of the states", "program": "our DFT code", "known_error": "In our tests on 61 crystals, our DFT code and VASP agreed within 0.05 eV on a centre and 1 point on a share nine times in ten, but another choice of orbitals often changes a share by 10 to 60% of itself, and typically moves a centre by 0.1 eV, or by 0.3 for an early metal's d and 0.7 for a metal's p."}, "notes": ["Our DFT code projects the states on free atoms' orbitals, made orthogonal by Löwdin's method, and our own script averages over energy, so counts and shares are approximate.", "A shell's centre is the mean energy of the middle 80% of its filled states, over all its element's atoms, and its marks are the means around their 10% and 90% points. Its count includes its share of the bonds, so a formally empty shell has one too.", "Energies are from the Fermi level, and states are counted down to −12 eV, or −17 for V 3d. A shell may have gaps between its marks, so its centre is a mean and needn't be a level. Weight in a distant band can pull a mark far out, and the centre too.", "Densities of states are of both spins, and are converged to about 5%, except beside narrow peaks and in dips. Those at the Fermi level are averaged over about 0.1 eV, so beside a steep edge they take in its tail.", "The rest of the states lies in shells that aren't named, such as most elements' outer s, or in no orbital, as between the atoms. Most metals' empty p shells aren't projected on, so their neighbours' counts and shares take in part of that weight.", "These states are calculated without spin–orbit coupling, which would split Pt 5d.", "The remaining notes are on the crystal's structure and ground state.", "r²SCAN can give a metal moments that are too large, or that the real one lacks, and can choose the wrong order."], "structure": {"cell": {"a": 14.013, "b": 3.882, "c": 6.202, "beta": 105.76}, "sites": [["V", "4i", 0.2751, 0, 0.3542], ["Rh", "2a", 0, 0, 0], ["Pt", "4i", 0.0981, 0, 0.4563], ["Pt", "4i", 0.182, 0, 0.9133], ["Pt", "4i", 0.3559, 0, 0.7962], ["Pt", "4i", 0.4517, 0, 0.2693]], "relaxed_in": "r²SCAN", "starting_structure": "a calculated one from the Alexandria database"}, "values": {"filled_shells": {"V 3d": {"electrons_per_atom": 3.8, "centre_eV": -2.43, "lower_mark_eV": -5.7, "upper_mark_eV": -0.3}, "Rh 4d": {"electrons_per_atom": 8.3, "centre_eV": -2.44, "lower_mark_eV": -5.5, "upper_mark_eV": -0.5}, "Pt 5d": {"electrons_per_atom": 8.9, "centre_eV": -3.79, "lower_mark_eV": -6.2, "upper_mark_eV": -1.1}}, "states_at_the_fermi_level_per_eV_per_atom": 0.94, "mean_states_per_eV_per_atom_in_ranges_from_the_fermi_level": {"−1.5 to 0 eV": 1.02, "−0.3 to 0 eV": 0.97, "0 to 0.3 eV": 0.87, "0 to 1.5 eV": 0.9}, "shares_at_the_fermi_level_percent": {"Pt 5d": 54, "V 3d": 24, "Rh 4d": 14, "the rest": 8}, "states_at_the_fermi_level_per_eV_per_atom_of_its_element": {"V 3d": 1.25, "Rh 4d": 1.44, "Pt 5d": 0.7}}, "ground_state": {"method": "r²SCAN", "program": "our DFT code", "energy_above_hull_meV_per_atom": 45, "magnetic_order": "ferromagnetic"}, "notes_on_the_results": {"notes": ["Within 1.5 eV of the Fermi level the density of states, per eV and atom and averaged over about 0.1 eV, is highest (1.14) at +1.00 eV. Within 1.5 eV of the Fermi level it is lowest (0.67) at the upper end of that range."]}, "run_times": {"this_property": ["Our DFT code, r²SCAN single point with density of states (11 atoms, 600 k-points, 3,564-point k-mesh for the density of states, spin-polarised): 3.1 min on 16 vCPUs (AMD EPYC)."]}}